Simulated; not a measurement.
{"formula": "Ge2ON2", "space_group": "Cmc2_1", "property": "point defect", "of": {"defect": "Ge vacancy"}, "method": {"name": "HSE06 supercell at one k-point, with the atoms held where r²SCAN left them after a search in PBEsol, and corrected for its size", "program": "VASP 6.6.1, with our DFT code for the band gap and the permittivities, and pydefect 0.10.1 for the correction", "known_error": "This sort of defect wasn't checked systematically, but donors' levels deeper than 0.1 eV were 0.3 eV from measured ones on average, and anion vacancies' 0.5 eV."}, "notes": ["Charges from +4 to −4 were calculated, in a supercell of 60 atoms whose images lie 9.8 Å apart. There, at one mean-value k-point, away from Γ, VASP relaxed 70 defect structures with PBEsol, and then, with r²SCAN, the best at each charge that the defect held. A relaxation stops, often at its first step in the second functional, once it is predicted to gain under 4 meV more in the first or 8 meV in the second, and that gain is counted. One that runs out of steps may have up to 50 meV left. The size correction (after Kumagai and Oba) uses a static permittivity of 6.6 to 7.6 by axis.", "The remaining notes are on the crystal's structure and ground state.", "The gap in r²SCAN is typically 20 to 30% too narrow, by our tests."], "caution": "Some of these results are doubtful; see the notes after them.", "structure": {"cell": {"a": 9.33, "b": 5.775, "c": 5.124}, "sites": [["Ge", "8b", 0.1751, 0.1542, 0], ["O", "4a", 0, 0.2404, 0.0817], ["N", "8b", 0.2083, 0.1283, 0.6508]], "relaxed_in": "r²SCAN", "starting_structure": "a measured one from the Crystallography Open Database"}, "values": {"host_band_gap_eV": 4.43, "stable_charges": null, "transition_levels": [{"charges": "+4/+2", "above_valence_band_eV": null, "below_conduction_band_eV": null}, {"charges": "+2/+1", "above_valence_band_eV": 1.17, "below_conduction_band_eV": 3.26}, {"charges": "+1/0", "above_valence_band_eV": 1.78, "below_conduction_band_eV": 2.65}, {"charges": "0/-2", "above_valence_band_eV": 3.43, "below_conduction_band_eV": 1.01}, {"charges": "-2/-4", "above_valence_band_eV": 4.26, "below_conduction_band_eV": 0.17}]}, "ground_state": {"method": "r²SCAN", "program": "our DFT code", "energy_above_hull_meV_per_atom": 4, "magnetic_order": "none"}, "notes_on_the_results": {"notes": ["VASP then ran HSE06 on nine of the defect's structures and on the perfect cell, with the atoms held. Those are the states that were stable in r²SCAN or might become so, and the hybrid hasn't tested any other charge. The valence-band top is the perfect cell's highest level, moved by r²SCAN's step from its k-point to the true top, and the gap of 4.4 eV is HSE06's by our DFT code.", "The study in r²SCAN has these doubts. At a charge of +4, but for the move of the valence-band top to HSE06's, holes are bound hardly more deeply than in the perfect crystal, if at all, and may lie on the host. So that charge isn't counted. Whether a charge more positive than +2 is stable isn't known, since that turns on an energy that this method can't give. The hybrid ran only on its structures, so a level beside a charge of +4 isn't settled here either.", "As the Fermi level rises through the gap, the defect's charge seems to go from +4 to +2, then +1, then 0, then −2, then −4. (+4/+2) isn't settled, and came out 0.21 eV above the valence-band top and 4.22 eV below the conduction-band bottom. It takes more than one electron at once (negative U), and there the charge +3 lies 0.23 eV higher. (+2/+1) lies 1.17 eV above the valence-band top and 3.26 eV below the conduction-band bottom. (+1/0) lies 1.78 eV above the valence-band top and 2.65 eV below the conduction-band bottom. (0/−2) lies 3.43 eV above the valence-band top and 1.01 eV below the conduction-band bottom. It takes more than one electron at once, but there the charge −1 lies 0.04 eV higher, so near that a negative U isn't shown. (−2/−4) lies 4.26 eV above the valence-band top and 0.17 eV below the conduction-band bottom. It takes more than one electron at once (negative U), and there the charge −3 lies 0.26 eV higher.", "Counting from the valence-band top, the study from r²SCAN's energies, in the same gap, has (+4/+2) at 0.10 eV; (+2/+1) at 1.18 eV; (+1/0) at 1.52 eV; (0/−2) at 3.32 eV; (−2/−4) at 4.12 eV. Not all of that study's levels are settled.", "At a charge of −4, its nearest O (at first 1.76 Å away) moves about 0.3 Å outwards, and its 3 nearest N (at first 1.83 Å away) move about 0.1 Å outwards. At a charge of −2, one Ge atom nearby moves 1.9 Å, to lie between two empty sites, and then has 2 O at 1.81 to 1.90 Å and 3 N at 1.94 to 2.12 Å, and two N have formed a bond of 1.43 Å. At a charge of 0, one N atom nearby moves 2.0 Å, into the empty site, and then has 2 N at 1.30 Å. At a charge of +1, with one unpaired electron and 52% of the atoms' spin on one N, one N atom nearby moves 2.4 Å, into the empty site, and then has 1 O at 1.34 Å and 2 N at 1.39 Å. At a charge of +2, one N atom nearby moves 2.4 Å, into the empty site, and then has 1 O at 1.27 Å and 2 N at 1.33 to 1.36 Å.", "At a charge of +4, HSE06 leaves a force of 1.1 eV/Å, net of any in the perfect cell, on an atom, so that state might gain up to some tenths of an eV by relaxing.", "At a charge of −2 or above, the vacancy's holes can bond the anions around it in many ways. So further starting structures brought those anions together, or moved one towards the empty site. The most promising new structures, if any, were also relaxed in r²SCAN, and count where it finds them clearly lower. A still lower one isn't ruled out. That near the valence-band top, and at so high a charge, (+4/+2) may not lie in the gap at all, given the error of the correction for the cell's size. That near the conduction-band bottom, and at so high a charge, (−2/−4) may not lie in the gap at all, given the error of the correction for the cell's size.", "At a charge of +1 and +2 it has in effect become N on Ge's site beside a vacancy of N. No barrier to that change was calculated, so a plain vacancy may persist, with other levels. Only the nearest neighbours are listed, so longer bonds may be left out.", "HSE06 often makes so wide a gap too narrow, by a few tenths of an eV or, in the widest, by over 2 eV, so levels may lie further from one edge or both than is given, and one just inside the true gap may be missed.", "The remaining notes are on the crystal's structure and ground state.", "Only estimates put some other structures of this formula higher, so one may still be lower. They rest partly on a stored DFT result in VASP's r²SCAN, shifted by a fit to the scale of our DFT code's r²SCAN, and partly on structures that a learned potential relaxed, and DFT didn't."]}, "run_times": {"this_property": ["Our DFT code, r²SCAN single point (10 atoms, 72 k-points): 11 s on 4 vCPUs (AMD EPYC).", "Our DFT code, HSE06 single point with band energies (10 atoms, 48 k-points, bands at 2 k-points): 41 s on 16 vCPUs (AMD EPYC).", "Our DFT code, r²SCAN single point with band energies (10 atoms, 180 k-points, bands at 4 k-points): 15 s on 4 vCPUs (AMD EPYC).", "Our DFT code, r²SCAN DFPT Γ-point phonons, permittivity and Born charges with their ground state (10 atoms, 72 k-points, further k-points of its own for the field's response): 11 s on 16 vCPUs (AMD EPYC).", "pydefect, finite-size charge corrections, 79 runs: 1 to 3 s each on 4 vCPUs, summing to 2.9 min.", "Its runs, timed or not, include those on the perfect crystal, and the semilocal search for the defect's structures."]}}